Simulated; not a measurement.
{"title": "Selective deposition: binding and first reactions of Ru(tmm)(CO)₃ [tricarbonyl(trimethylenemethane)ruthenium] on hydroxylated wurtzite ZnO(0001), with 5.6 bridging OH per nm²", "notation": "A star marks what is bound to the surface. ·H marks a molecule or ligand that has taken up a hydrogen. tmm is trimethylenemethane and CO is carbonyl.", "series": [{"series": "Selective deposition: Ru(tmm)(CO)₃ [tricarbonyl(trimethylenemethane)ruthenium] on each surface", "what_changes": "the surface"}, {"series": "Selective deposition: each precursor on hydroxylated wurtzite ZnO(0001), with 5.6 bridging OH per nm²", "what_changes": "the precursor"}], "method": {"slab": "The slab was cut from the bulk crystal, with 4 bilayers, of which the lowest 2 are held. It has one OH for every two top Zn, at places that were sought with the learned potential PET-MAD and ranked in r²SCAN+rVV10. Its back has H on half of the O, which fills its bands. For this record DFT relaxed all but the 54 held atoms of the slab's 114 (Zn₄₈H₁₂O₅₄), in a periodic cell of 11.17 by 11.17 Å at 120° (1.08 nm²) that is 32.5 Å high.", "dft": "Plane-wave PAW DFT, with a cutoff of 540 eV (around which the plane waves fade out), the Γ point alone, Gaussian smearing of 0.01 eV and a dipole correction. Each gas is one molecule in a box, at the same cutoff. Structures were converged on r²SCAN+rVV10's own forces, to 0.03 eV/Å unless a doubt says otherwise, by our optimiser, in which a learned potential only chooses the next point. Each energy is then a single point with a search for lower electronic states, magnetic ones included. The values in HSE06-D3(BJ), optB88-vdW, rev-vdW-DF2 and ωB97M-V are such single points on r²SCAN+rVV10's structures, and not those methods' own minima or saddles. ωB97M-V was run only where r²SCAN+rVV10 gives the slab a gap of over 1.2 eV in all the states concerned.", "search_for_poses": "Poses of the whole molecule were proposed by the learned potential PET-MAD-S 1.6.0 and another learned potential, from 240 starts and by brief heating. DFT relaxed 10 of the lowest. The bound state is the lowest that stayed whole, of those and of the reactions' own starts, and a lower one may exist.", "search_for_reactions": "The sorts of reaction were chosen by rule, from the molecule's groups and the face's sites. Each was searched with the potential PET-MAD (PET-MAD-S 1.6, learned from r²SCAN without spin), with D3(BJ) added, from many docked starts at a few sites of each kind and from the lowest poses, by climbing from half-made bonds and by driving them. A second search with a learned potential proposed further paths. DFT followed the likeliest paths of the likeliest sorts, going by their tops and by how firmly their products are held. A product is its own path's, and a lower one may lie at another site. A saddle has a negative curvature in DFT, and was followed down on both sides. No barrier was searched for between the gas, the bound state and a path's own start. A lower path, or another reaction altogether, may exist.", "warnings": "The optimiser's points go through the program's interface for dynamics, which can warn of a trajectory's energy whenever the search jumps to an unrelated structure. A real change of electronic state at a given structure shows against its single point, and is then listed as a doubt.", "states": "All of these are r²SCAN+rVV10's, unless a key names another method. An atom's number is its place in the cell, and a bonded neighbour is any atom within about 1.3 times the sum of the covalent radii, which at a saddle can be a mere contact. Energies count from the surface before the step, with any arriving gas far away. An imaginary wavenumber is from DFT's curvature along a direction that the optimiser's model gave, so its size is a lower limit. A slab's gap and edges are those of the whole thin slab at its k-points, surface states and underside included, so they aren't the material's own. Where a molecule has no bound empty level, its LUMO is a state of its box. The dipole is the whole cell's, and is positive where its positive end is on top. Lists of vibrations hold the other atoms still, and so can give a smaller imaginary one. Positions are those of the molecule and the atoms that hold it, with the vacuum along +z."}, "known_errors": ["This method's transition states missed our check against measurements: r²SCAN+rVV10 put 18 of 19, mostly of small molecules on silicon and metals, lower against the gas than experiments do, and was off by 0.38 eV on average (76% of their mean size, or 3.7 decades in a rate at 250 °C), and rev-vdW-DF2 by 0.30 eV (59%). A second check judged r²SCAN+rVV10's mean errors by pass marks that we fixed beforehand. Its measurements are mostly of small molecules, and its desorptions mostly of weakly bound ones, near 200 K. The 55 free-energy barriers to desorption from metals were 22% off, mostly too high, which passes, but is no better than guessing one value for all (rev-vdW-DF2 was 30% off, mostly too low, and misses). Without Au and Ag r²SCAN+rVV10's error is 32%, which would miss. The 31 on bare oxides and graphite were 18% off, which passes (rev-vdW-DF2 was 29% off, and misses). The 20 prefactors of desorption were 1.5 decades off, mostly too high, which only just passes, but is no better than guessing one value for all. The 16 free-energy barriers to a first reaction on metals were 26% off, mostly too low, which misses (rev-vdW-DF2 was 26% off, mostly too low, and misses). The 14 free-energy barriers to a layer's decomposition on metals were 51% off, mostly too high, which misses, and is no better than guessing one value for all (rev-vdW-DF2 was 50% off, and misses). The worst was four times too high, in a perfect layer that left its fragments no free site, and 3 more layers gave no value. The 10 chances that a precursor reacts at a collision were 4.2 decades off, too high in 8, which misses, and is no better than guessing one value for all (rev-vdW-DF2 was 4.0 decades off, too high in 8, and misses). About half of those references are our estimates from the dose that saturates a face, whereas the calculation is for its best site. The 12 chances that H₂ or CH₄ reacts at a collision with a metal were 1.6 decades off, too high in 12, which passes (rev-vdW-DF2 was 1.0 decades off, too high in 10, and passes). The 43 full layers' densities were 27% off, which misses. On metals the outcome was right for 42 of 43 molecules that react on heating, and 18 of 27 that leave whole, which misses. Another 5 of its slowest cases hadn't ended. No rate was checked for a precursor of Mo, Ru or Hf, on a native oxide, or for any precursor on a layer.", "In r²SCAN+rVV10, 39 bound states moved by 0.02 eV on average (1% of the binding), and by 0.2 eV at most. The tops of 34 fastest reactions moved by 0.11 eV (11% of the barrier): four were lower by 0.1 to 0.5 eV, and three were higher, the worst by 0.8 and 1.2 eV. Once a slower reaction's top fell by 0.5 eV, which made it the fastest. Both searches share their potentials and their rules for sites, so they can miss the same path.", "Outside the rates, energies are electronic ones, extrapolated to no smearing, with no zero-point, thermal or entropy terms and no spin–orbit coupling. They hold for this slab and coverage, and the slab's size wasn't varied for this case.", "The face is one ideal slab, without steps, defects or impurities other than any that its description names, and it carries one such molecule in each cell.", "These are calculated steps on ideal slabs, and no forecast of whether or where a film grows, even where the methods agree. A rule that we built on such steps called 22 of 50 published cases of selective deposition rightly (44%), where always saying “no selectivity” gets 25."], "doubts": ["The slab is undoped, so the field of the crystal's spontaneous polarisation isn't screened by carriers.", "Some of these results are doubtful; see the notes after them."], "binding": {"value": {"quantity": "adsorption energy, which is negative where it binds. With its sign turned it's the barrier to desorption, if none lies in the way of adsorption", "eV": {"r²SCAN+rVV10": -0.69, "HSE06-D3(BJ)": -0.7, "optB88-vdW": -0.68, "rev-vdW-DF2": -0.46, "ωB97M-V": -0.68}, "agreement": "The slab's 5 methods with dispersion agree on the sign, and span 0.24 eV, or 35% of r²SCAN+rVV10's value."}, "relaxed_poses_above_the_lowest_in_r²SCAN+rVV10_eV": "0.00 (it reacted), 0.23 (it reacted), 0.24 (it reacted), 0.27 (it reacted), 0.53 (it reacted), 0.58 (it reacted), 0.69 (it reacted), 1.10, 1.21, 1.37. These are the relaxations' own energies, before any search for a lower magnetic state.", "held_by": "no bond or hydrogen bond, going by distances", "shortest_distances_Å": {"its H to the face's Zn": 2.56}, "states": {"the surface alone": {"bonded_neighbours_Å": {"Zn98": "O89 1.94, O86 1.94, O80 1.95, O104 2.09"}, "bader_charges_e": {"Zn98": 1.29}, "gap_eV": {"r²SCAN+rVV10": 1.57, "HSE06-D3(BJ)": 2.86}, "band_edges_from_the_vacuum_eV": {"r²SCAN+rVV10": {"highest_filled": -4.23, "lowest_empty": -2.67}, "HSE06-D3(BJ)": {"highest_filled": -4.99, "lowest_empty": -2.13}}, "dipole_e_Å": 0.35}, "the free molecule": {"bonded_neighbours_Å": {"Ru115": "C128 1.91, C126 1.91, C130 1.91, C117 2.08, C116 2.24, C119 2.24, C118 2.24", "C118": "H122 1.08, H123 1.08, C117 1.43, Ru115 2.24", "H123": "C118 1.08"}, "bader_charges_e": {"Ru115": 0.9, "C118": -0.15, "H123": 0.03}, "homo_lumo_gap_eV": {"r²SCAN+rVV10": 5.03, "HSE06-D3(BJ)": 5.85}}, "the bound molecule": {"bonded_neighbours_Å": {"Zn98": "O86 1.93, O89 1.94, O80 1.96, O104 2.16", "Ru115": "C130 1.90, C126 1.91, C128 1.92, C117 2.08, C118 2.23, C119 2.24, C116 2.26", "C118": "H122 1.08, H123 1.09, C117 1.43, Ru115 2.23", "H123": "C118 1.09"}, "bader_charges_e": {"Zn98": 1.29, "Ru115": 0.9, "C118": -0.18, "H123": 0.03, "sum over the atoms from the gas": -0.05}, "gap_eV": {"r²SCAN+rVV10": 1.61, "HSE06-D3(BJ)": 2.92}, "dipole_e_Å": 0.1}}, "vibrations": {"method": "r²SCAN+rVV10, harmonic, with imaginary wavenumbers written as negative", "moving_atoms": "C7H6O3Ru", "zero_point_energy_less_the_reactants_eV": 0.02, "wavenumbers_per_cm": [3220, 3206, 3196, 3125, 3097, 3090, 2099, 2038, 2013, 1503, 1490, 1482, 1373, 1362, 1056, 1048, 997, 973, 944, 921, 907, 859, 837, 798, 785, 567, 556, 550, 485, 483, 476, 474, 467, 440, 438, 431, 398, 362, 343, 120, 114, 104, 93, 85, 81, 61, 46, 43, 36, 25, 18]}, "positions_Å": "O80 -3.79 16.08 14.98; O86 -1.06 14.50 14.61; O89 -1.05 17.77 14.65; Zn98 -1.86 16.12 15.29; O104 -0.18 16.13 16.65; Ru115 -3.38 18.43 19.82; C116 -1.21 17.83 19.65; C117 -2.17 16.81 19.34; C118 -2.92 17.04 18.14; C119 -2.93 16.32 20.44; H120 -0.70 17.79 20.60; H121 -0.70 18.32 18.82; H122 -3.73 16.38 17.87; H123 -2.42 17.56 17.33; H124 -3.74 15.63 20.25; H125 -2.45 16.24 21.41; C126 -3.29 20.03 18.78; O127 -3.23 20.98 18.13; C128 -3.26 19.25 21.55; O129 -3.16 19.72 22.59; C130 -5.27 18.21 19.78; O131 -6.40 18.01 19.74"}, "reactions": [{"sort": "a reaction in which the face's O–H bond parts", "equation": "Ru(tmm)(CO)₃ → RuC₇H₆O₃*, with new covalent bonds, and then H₂O leaves to the gas, having formed from the face's own OH groups (path 1 of 2)", "reacting_bonds": {"where_the_path's_search_began": "as in a pose that reacted while it was relaxed", "bonds_to_form": ["C128–O105"], "bonds_to_break": ["O105–H111"]}, "outcome": "Two saddles were found on the path. DFT relaxed another start at this site to a minimum with the by-product still adsorbed, and that gives the products on the surface. No way to it was joined. The by-product was then taken away and the rest relaxed by DFT, with no saddle for its leaving searched for.", "doubts": ["Some of these results are doubtful; see the notes after them."], "values": [{"quantity": "barrier, from the bound molecule to the highest saddle", "eV": {"r²SCAN+rVV10": 0.48, "HSE06-D3(BJ)": 0.47, "optB88-vdW": 0.43, "rev-vdW-DF2": 0.39}, "agreement": "The slab's 4 methods with dispersion span 0.09 eV, or 19% of r²SCAN+rVV10's value."}, {"quantity": "energy of the highest saddle, from the reactants apart", "eV": {"r²SCAN+rVV10": -0.21, "HSE06-D3(BJ)": -0.23, "optB88-vdW": -0.25, "rev-vdW-DF2": -0.07}, "agreement": "The slab's 4 methods with dispersion agree on the sign, and span 0.18 eV, or 86% of r²SCAN+rVV10's value."}, {"quantity": "reaction energy with all the products on the surface, from the reactants apart", "eV": {"r²SCAN+rVV10": -1.79, "HSE06-D3(BJ)": -1.9, "optB88-vdW": -1.58, "rev-vdW-DF2": -1.43}, "agreement": "The slab's 4 methods with dispersion agree on the sign, and span 0.47 eV, or 26% of r²SCAN+rVV10's value."}, {"quantity": "reaction energy with the by-product in the gas, from the reactants apart", "eV": {"r²SCAN+rVV10": -0.5, "HSE06-D3(BJ)": -0.68, "optB88-vdW": -0.39, "rev-vdW-DF2": -0.3}, "agreement": "The slab's 4 methods with dispersion agree on the sign, and span 0.38 eV, or 76% of r²SCAN+rVV10's value."}, {"quantity": "desorption energy of the by-product, which includes the surface's relaxation afterwards, with no barrier searched for", "eV": {"r²SCAN+rVV10": 1.29, "HSE06-D3(BJ)": 1.22, "optB88-vdW": 1.19, "rev-vdW-DF2": 1.13}, "agreement": "The slab's 4 methods with dispersion agree on the sign, and span 0.16 eV, or 12% of r²SCAN+rVV10's value."}], "notes": ["Where two minima follow each other on the path, the saddle between them wasn't located. They can differ in conformation or in bonding."], "states": [{"state": "the path's start", "is": "a minimum", "energy_eV": -0.69, "lengths_Å": {"C128–O105": 3.79, "O105–H111": 0.96}, "bonded_neighbours_Å": {"O105": "H111 0.96, Zn99 2.08, Zn91 2.20, Zn94 2.26", "H111": "O105 0.96", "C128": "O129 1.15, Ru115 1.90"}, "bader_charges_e": {"O105": -1.24, "H111": 0.54, "C128": 1.0, "sum over the atoms from the gas": -0.05}, "gap_eV": {"r²SCAN+rVV10": 1.6, "HSE06-D3(BJ)": 2.91}, "dipole_e_Å": 0.18}, {"state": "intermediate 1", "is": "a minimum", "energy_eV": -0.55, "lengths_Å": {"C128–O105": 3.3, "O105–H111": 0.97}, "other_bonds_since_the_reactants": "Zn91–O105 parted"}, {"state": "saddle 1", "is": "a saddle", "energy_eV": -0.21, "lengths_Å": {"C128–O105": 1.97, "O105–H111": 0.96}, "angles_deg": {"H111–O105–C128": 106}, "imaginary_wavenumber_per_cm": 129, "bonded_neighbours_Å": {"O105": "H111 0.96, Zn99 1.96", "H111": "O105 0.96", "C128": "O129 1.17, Ru115 2.00"}, "bader_charges_e": {"O105": -1.13, "H111": 0.55, "C128": 1.08, "sum over the atoms from the gas": -0.21}, "gap_eV": {"r²SCAN+rVV10": 1.61, "HSE06-D3(BJ)": 2.92}, "dipole_e_Å": -0.36, "other_bonds_since_the_reactants": "Zn91–O105 and Zn94–O105 parted"}, {"state": "intermediate 2", "is": "a minimum", "energy_eV": -0.74, "lengths_Å": {"C128–O105": 1.41, "O105–H111": 0.98}, "bonded_neighbours_Å": {"O105": "H111 0.98, C128 1.41, Zn99 2.09", "H111": "O105 0.98", "C128": "O129 1.24, O105 1.41, Ru115 2.04"}, "bader_charges_e": {"O105": -1.2, "H111": 0.63, "C128": 1.25, "sum over the atoms from the gas": -0.26}, "gap_eV": {"r²SCAN+rVV10": 1.41, "HSE06-D3(BJ)": 2.32}, "dipole_e_Å": -0.71, "other_bonds_since_the_reactants": "Zn91–O105, Zn92–O106 and Zn94–O105 parted"}, {"state": "saddle 2", "is": "a saddle", "energy_eV": -0.65, "lengths_Å": {"C128–O105": 1.39, "O105–H111": 1.0}, "angles_deg": {"H111–O105–C128": 121}, "imaginary_wavenumber_per_cm": 74, "bonded_neighbours_Å": {"O105": "H111 1.00, C128 1.39, Zn99 2.06", "H111": "O105 1.00", "C128": "O129 1.25, O105 1.39, Ru115 2.04"}, "bader_charges_e": {"O105": -1.23, "H111": 0.66, "C128": 1.26, "sum over the atoms from the gas": -0.26}, "gap_eV": {"r²SCAN+rVV10": 1.25, "HSE06-D3(BJ)": 2.13}, "dipole_e_Å": -0.78, "other_bonds_since_the_reactants": "Zn91–O105, Zn92–O106, Zn94–O105 and Zn102–O106 parted"}, {"state": "the path's end", "is": "a minimum", "energy_eV": -1.11, "lengths_Å": {"C128–O105": 1.29, "O105–H111": 1.61}, "bonded_neighbours_Å": {"O105": "C128 1.29, Zn99 2.03", "H111": "O106 1.00", "C128": "O105 1.29, O129 1.30, Ru115 2.05"}, "bader_charges_e": {"O105": -1.28, "H111": 0.66, "C128": 1.35, "sum over the atoms from the gas": -0.27}, "gap_eV": {"r²SCAN+rVV10": 0.8, "HSE06-D3(BJ)": 1.57}, "dipole_e_Å": -0.82, "other_bonds_since_the_reactants": "Zn95–O129, Zn101–O129 and O106–H111 formed, and Zn91–O105, Zn92–O106, Zn94–O105 and Zn102–O106 parted"}, {"state": "the products together on the surface", "bonded_neighbours_Å": {"O105": "C128 1.29, Zn91 2.03", "H111": "O106 0.96", "C128": "O129 1.27, O105 1.29, Ru115 2.15"}, "bader_charges_e": {"O105": -1.28, "H111": 0.57, "C128": 1.4}, "gap_eV": {"r²SCAN+rVV10": 1.49, "HSE06-D3(BJ)": 2.42}, "dipole_e_Å": -0.32}, {"state": "the product without its by-product", "bonded_neighbours_Å": {"O105": "C128 1.27, Zn91 1.98", "H111": "O106 0.96", "C128": "O105 1.27, O129 1.27, Ru115 2.17"}, "bader_charges_e": {"O105": -1.27, "H111": 0.57, "C128": 1.44}, "gap_eV": {"r²SCAN+rVV10": 1.31, "HSE06-D3(BJ)": 2.19}, "dipole_e_Å": -0.35}], "vibrations_at_its_top": {"method": "r²SCAN+rVV10, harmonic, with imaginary wavenumbers written as negative", "moving_atoms": "C7H7O4Ru", "zero_point_energy_less_the_reactants_eV": -0.01, "wavenumbers_per_cm": [3796, 3221, 3212, 3198, 3128, 3118, 3102, 2065, 2003, 1883, 1502, 1488, 1483, 1371, 1362, 1053, 1045, 977, 970, 916, 879, 871, 816, 808, 783, 751, 718, 583, 575, 571, 542, 501, 494, 486, 475, 450, 438, 432, 405, 390, 362, 340, 331, 181, 146, 114, 105, 94, 89, 83, 69, 55, 49, 31, 23, 12, -122]}, "positions_Å": {"saddle 1": "Zn99 -1.99 3.20 15.36; O105 -1.19 3.12 17.15; H111 -1.20 3.94 17.65; Ru115 -1.09 1.43 19.92; C116 1.02 1.64 19.15; C117 0.75 2.29 20.40; C118 0.51 1.42 21.50; C119 -0.12 3.43 20.32; H120 1.06 2.25 18.25; H121 1.61 0.74 19.16; H122 0.20 1.84 22.45; H123 1.06 0.49 21.56; H124 -0.44 3.91 21.23; H125 -0.04 4.06 19.44; C126 -1.29 -0.44 19.73; O127 -1.37 -1.58 19.62; C128 -2.14 1.79 18.26; O129 -3.06 1.51 17.60; C130 -2.60 1.66 21.04; O131 -3.51 1.80 21.72", "the product without its by-product": "Zn91 0.88 1.56 15.37; Zn99 -1.98 3.21 15.37; O105 0.51 2.00 17.26; O106 -2.80 7.81 16.70; H111 -2.75 7.65 17.64; Ru115 0.74 4.72 18.48; C116 2.74 3.71 18.68; C117 2.03 3.93 19.90; C118 0.85 3.15 20.09; C119 1.91 5.29 20.32; H120 3.59 4.35 18.46; H121 2.75 2.72 18.25; H122 0.22 3.37 20.94; H123 0.82 2.14 19.70; H124 1.28 5.52 21.17; H125 2.73 5.97 20.13; C126 1.33 6.34 17.75; O127 1.74 7.41 17.56; C128 -0.19 3.04 17.48; O129 -1.44 3.08 17.26; C130 -0.99 5.40 18.84; O131 -2.03 5.84 19.08"}, "notes_on_the_results": {"doubts": ["Its by-product was taken away and the rest relaxed. A short scan of any bond that held it met nothing harder than the reaction itself, but no saddle was searched for, so the rate is an upper limit."]}}, {"sort": "a reaction in which the face's O–H bond parts", "equation": "Ru(tmm)(CO)₃ → RuC₇H₆O₃*, with new covalent bonds, and then H₂O leaves to the gas, having formed from the face's own OH groups (path 2 of 2)", "reacting_bonds": {"where_the_path's_search_began": "as in a pose that reacted while it was relaxed", "bonds_to_form": ["C130–O103"], "bonds_to_break": ["O103–H109"]}, "outcome": "One saddle was found on the path. DFT relaxed another start at this site to a minimum with the by-product still adsorbed, and that gives the products on the surface. No way to it was joined. The by-product was then taken away and the rest relaxed by DFT, with no saddle for its leaving searched for.", "doubts": ["Some of these results are doubtful; see the notes after them."], "values": [{"quantity": "barrier, from the bound molecule to the highest saddle", "eV": {"r²SCAN+rVV10": 0.54, "HSE06-D3(BJ)": 0.57, "optB88-vdW": 0.55, "rev-vdW-DF2": 0.52}, "agreement": "The slab's 4 methods with dispersion span 0.05 eV, or 9% of r²SCAN+rVV10's value."}, {"quantity": "energy of the highest saddle, from the reactants apart", "eV": {"r²SCAN+rVV10": -0.15, "HSE06-D3(BJ)": -0.13, "optB88-vdW": -0.13, "rev-vdW-DF2": 0.06}, "agreement": "The slab's 4 methods with dispersion disagree on the sign, and span 0.21 eV, or 140% of r²SCAN+rVV10's value."}, {"quantity": "reaction energy with all the products on the surface, from the reactants apart", "eV": {"r²SCAN+rVV10": -1.79, "HSE06-D3(BJ)": -1.9, "optB88-vdW": -1.58, "rev-vdW-DF2": -1.43}, "agreement": "The slab's 4 methods with dispersion agree on the sign, and span 0.47 eV, or 26% of r²SCAN+rVV10's value."}, {"quantity": "reaction energy with the by-product in the gas, from the reactants apart", "eV": {"r²SCAN+rVV10": -0.5, "HSE06-D3(BJ)": -0.68, "optB88-vdW": -0.39, "rev-vdW-DF2": -0.3}, "agreement": "The slab's 4 methods with dispersion agree on the sign, and span 0.38 eV, or 76% of r²SCAN+rVV10's value."}, {"quantity": "desorption energy of the by-product, which includes the surface's relaxation afterwards, with no barrier searched for", "eV": {"r²SCAN+rVV10": 1.29, "HSE06-D3(BJ)": 1.22, "optB88-vdW": 1.19, "rev-vdW-DF2": 1.13}, "agreement": "The slab's 4 methods with dispersion agree on the sign, and span 0.16 eV, or 12% of r²SCAN+rVV10's value."}], "states": [{"state": "the saddle", "is": "a saddle", "energy_eV": -0.15, "lengths_Å": {"C130–O103": 1.83, "O103–H109": 0.97}, "angles_deg": {"H109–O103–C130": 103}, "imaginary_wavenumber_per_cm": 186, "bonded_neighbours_Å": {"O103": "H109 0.97, Zn95 2.12", "H109": "O103 0.97", "C130": "O131 1.18, Ru115 2.02"}, "bader_charges_e": {"O103": -1.11, "H109": 0.56, "C130": 1.08, "sum over the atoms from the gas": -0.27}, "gap_eV": {"r²SCAN+rVV10": 1.63, "HSE06-D3(BJ)": 2.94}, "dipole_e_Å": -0.45, "other_bonds_since_the_reactants": "Zn97–O103 parted"}, {"state": "the products together on the surface", "bonded_neighbours_Å": {"O103": "C130 1.29, Zn95 2.03", "H109": "O107 0.98", "C130": "O131 1.27, O103 1.29, Ru115 2.15"}, "bader_charges_e": {"O103": -1.28, "H109": 0.63, "C130": 1.4}, "gap_eV": {"r²SCAN+rVV10": 1.49, "HSE06-D3(BJ)": 2.42}, "dipole_e_Å": -0.32}, {"state": "the product without its by-product", "bonded_neighbours_Å": {"O103": "C130 1.27, Zn95 1.98", "C130": "O103 1.27, O131 1.27, Ru115 2.17"}, "bader_charges_e": {"O103": -1.27, "C130": 1.44}, "gap_eV": {"r²SCAN+rVV10": 1.31, "HSE06-D3(BJ)": 2.19}, "dipole_e_Å": -0.35}], "notes_on_the_results": {"doubts": ["Its by-product was taken away and the rest relaxed. A short scan of any bond that held it met nothing harder than the reaction itself, but no saddle was searched for, so the rate is an upper limit."]}}, {"sort": "addition of the face's O–H to its tmm ligand and its Ru", "equation": "O–H* + Ru(tmm)(CO)₃ → O–Ru(CO)₃(tmm·H)*", "reacting_bonds": {"where_the_path's_search_began": "at an OH bonded to three Zn, with that group's own hydrogen", "bonds_to_form": ["H112–C116", "Ru115–O106"], "bonds_to_break": ["O106–H112"], "bonds_free_to_break_or_stay": ["Ru115–C116"]}, "outcome": "Two saddles were found on the path. Another proposed path has a saddle 0.15 eV lower in r²SCAN+rVV10, but was passed over, as its product was poorer or its other stages higher or not found. DFT relaxed another start to a lower form of the product than the path's end, and that gives the reaction energy. No way to it was joined.", "values": [{"quantity": "barrier, from the bound molecule to the highest saddle", "eV": {"r²SCAN+rVV10": 0.94, "HSE06-D3(BJ)": 1.03, "optB88-vdW": 0.84, "rev-vdW-DF2": 0.88, "ωB97M-V": 1.19}, "agreement": "The slab's 5 methods with dispersion span 0.35 eV, or 37% of r²SCAN+rVV10's value."}, {"quantity": "energy of the highest saddle, from the reactants apart", "eV": {"r²SCAN+rVV10": 0.25, "HSE06-D3(BJ)": 0.33, "optB88-vdW": 0.15, "rev-vdW-DF2": 0.42, "ωB97M-V": 0.51}, "agreement": "The slab's 5 methods with dispersion agree on the sign, and span 0.36 eV, or 144% of r²SCAN+rVV10's value."}, {"quantity": "reaction energy with all the products on the surface, from the reactants apart", "eV": {"r²SCAN+rVV10": -0.58, "HSE06-D3(BJ)": -0.37, "optB88-vdW": -0.62, "rev-vdW-DF2": -0.31, "ωB97M-V": -0.38}, "agreement": "The slab's 5 methods with dispersion agree on the sign, and span 0.31 eV, or 53% of r²SCAN+rVV10's value."}], "notes": ["Where two minima follow each other on the path, the saddle between them wasn't located. They can differ in conformation or in bonding."], "states": [{"state": "saddle 1", "is": "a saddle", "energy_eV": 0.25, "lengths_Å": {"H112–C116": 2.35, "Ru115–O106": 2.78, "O106–H112": 0.96, "Ru115–C116": 3.0}, "angles_deg": {"O106–H112–C116": 119, "Ru115–C116–H112": 59, "H112–O106–Ru115": 74, "C116–Ru115–O106": 61}, "imaginary_wavenumber_per_cm": 94, "bonded_neighbours_Å": {"O106": "H112 0.96, Zn102 2.02, Zn94 2.19", "H112": "O106 0.96", "Ru115": "C130 1.83, C128 1.93, C126 1.93, C118 2.19, C119 2.20, C117 2.25", "C116": "H121 1.08, H120 1.08, C117 1.37"}, "bader_charges_e": {"O106": -1.21, "H112": 0.53, "Ru115": 0.95, "C116": -0.1, "sum over the atoms from the gas": -0.07}, "gap_eV": {"r²SCAN+rVV10": 1.61, "HSE06-D3(BJ)": 2.49}, "dipole_e_Å": -0.1, "other_bonds_since_the_reactants": "Zn92–O106 parted"}, {"state": "the products together on the surface", "bonded_neighbours_Å": {"O106": "Ru115 2.07, Zn102 2.09, Zn94 2.16, Zn92 2.17", "H112": "C116 1.09", "Ru115": "C130 1.89, C126 1.92, C128 1.92, C119 2.26, C118 2.26, C117 2.29, O106 2.07", "C116": "H112 1.09, H121 1.09, H120 1.09, C117 1.50"}, "bader_charges_e": {"O106": -1.17, "H112": 0.01, "Ru115": 1.11, "C116": 0.04}, "gap_eV": {"r²SCAN+rVV10": 1.59, "HSE06-D3(BJ)": 2.89}, "dipole_e_Å": 0.45}]}, {"sort": "loss of its CO to the gas", "equation": "Ru(tmm)(CO)₃ → Ru(tmm)(CO)₂* + CO", "reacting_bonds": {"where_the_path's_search_began": "at an OH bonded to three Zn", "bonds_to_form": ["Ru115–O103"], "bonds_to_break": ["Ru115–C130"]}, "outcome": "Three saddles were found on the path. The product has a lower form, which a learned potential found and DFT relaxed, and the way to it wasn't calculated.", "values": [{"quantity": "barrier, from the bound molecule to the highest saddle", "eV": {"r²SCAN+rVV10": 1.22, "HSE06-D3(BJ)": 1.4, "optB88-vdW": 1.16, "rev-vdW-DF2": 1.25}, "agreement": "The slab's 4 methods with dispersion span 0.24 eV, or 20% of r²SCAN+rVV10's value."}, {"quantity": "energy of the highest saddle, from the reactants apart", "eV": {"r²SCAN+rVV10": 0.52, "HSE06-D3(BJ)": 0.7, "optB88-vdW": 0.48, "rev-vdW-DF2": 0.79}, "agreement": "The slab's 4 methods with dispersion agree on the sign, and span 0.31 eV, or 60% of r²SCAN+rVV10's value."}, {"quantity": "energy of the path's last minimum, from the reactants apart. It lies near or above the products apart, and no barrier between the two is known", "eV": {"r²SCAN+rVV10": 0.49, "HSE06-D3(BJ)": 0.46, "optB88-vdW": 0.44, "rev-vdW-DF2": 0.76}, "agreement": "The slab's 4 methods with dispersion agree on the sign, and span 0.32 eV, or 65% of r²SCAN+rVV10's value."}, {"quantity": "reaction energy with the by-product in the gas, from the reactants apart", "eV": {"r²SCAN+rVV10": 0.38, "HSE06-D3(BJ)": 0.32, "optB88-vdW": 0.39, "rev-vdW-DF2": 0.66}, "agreement": "The slab's 4 methods with dispersion agree on the sign, and span 0.34 eV, or 89% of r²SCAN+rVV10's value."}, {"quantity": "the same, with the product in its settled form", "eV": {"r²SCAN+rVV10": -0.02, "HSE06-D3(BJ)": -0.2, "optB88-vdW": -0.05, "rev-vdW-DF2": 0.23}, "agreement": "The slab's 4 methods with dispersion disagree on the sign, and span 0.43 eV."}], "states": [{"state": "saddle 2", "is": "a saddle", "energy_eV": 0.52, "lengths_Å": {"Ru115–O103": 2.13, "Ru115–C130": 2.39}, "angles_deg": {"C130–Ru115–O103": 88}, "imaginary_wavenumber_per_cm": 27, "bonded_neighbours_Å": {"O103": "H109 0.97, Zn97 1.97, Ru115 2.13", "Ru115": "C126 1.83, C128 1.90, C116 2.12, C118 2.28, C130 2.39, O103 2.13", "C130": "O131 1.16, Zn95 2.13, Ru115 2.39"}, "bader_charges_e": {"O103": -1.23, "Ru115": 1.05, "C130": 0.95}, "gap_eV": {"r²SCAN+rVV10": 1.4, "HSE06-D3(BJ)": 2.22}, "dipole_e_Å": -0.48, "other_bonds_since_the_reactants": "Zn95–C130 formed, and Zn92–O103, Zn95–O103, Zn95–O107, Ru115–C117 and Ru115–C119 parted"}, {"state": "the path's end", "is": "a minimum", "energy_eV": 0.49, "lengths_Å": {"Ru115–O103": 2.13, "Ru115–C130": 4.17}, "bonded_neighbours_Å": {"O103": "H109 0.97, Zn97 1.94, Ru115 2.13", "Ru115": "C126 1.83, C128 1.87, C116 2.13, C118 2.21, C117 2.51, O103 2.13, O107 2.27", "C130": "O131 1.13"}, "bader_charges_e": {"O103": -1.24, "Ru115": 1.06, "C130": 1.17}, "gap_eV": {"r²SCAN+rVV10": 0.7, "HSE06-D3(BJ)": 1.44}, "dipole_e_Å": -0.89, "other_bonds_since_the_reactants": "O107–Ru115 formed, and Zn92–O103, Zn93–O107, Zn95–O103, Ru115–C117 and Ru115–C119 parted"}, {"state": "the surface after the step", "is": "a minimum", "lengths_Å": {"Ru115–O103": 2.12}, "bonded_neighbours_Å": {"O103": "H109 0.96, Zn97 1.97, Ru115 2.12", "Ru115": "C126 1.83, C128 1.84, C116 2.13, C118 2.40, C117 2.52, O103 2.12, O107 2.21"}, "bader_charges_e": {"O103": -1.21, "Ru115": 1.1}, "gap_eV": {"r²SCAN+rVV10": 1.42, "HSE06-D3(BJ)": 2.36}, "band_edges_from_the_vacuum_eV": {"r²SCAN+rVV10": {"highest_filled": -5.4, "lowest_empty": -3.99}, "HSE06-D3(BJ)": {"highest_filled": -5.84, "lowest_empty": -3.48}}, "dipole_e_Å": -0.48, "other_bonds_since_the_reactants": "Zn92–C119 and O107–Ru115 formed, and Zn92–O103, Zn93–O107, Zn95–O103, Zn95–O107, Ru115–C117 and Ru115–C119 parted"}, {"state": "the settled product", "bonded_neighbours_Å": {"O103": "H109 0.96, Zn97 2.02, Ru115 2.09", "Ru115": "C128 1.82, C126 1.84, C116 2.10, O107 2.04, O103 2.09"}, "bader_charges_e": {"O103": -1.2, "Ru115": 1.11}, "gap_eV": {"r²SCAN+rVV10": 1.34, "HSE06-D3(BJ)": 2.31}, "dipole_e_Å": -0.54}]}], "rates": {"about": "Rates are by transition-state theory, from each named method's energies on r²SCAN+rVV10's structures, with a value for each temperature. The spread is the range of the methods' logarithms. rev-vdW-DF2 and optB88-vdW are close kin, so their agreement shows little. Gases are ideal, with their translation, rigid rotation, symmetry number and spin. Calculated vibrations are r²SCAN+rVV10's harmonic ones, of the whole molecule and of the surface's light atoms that it engages. A small imaginary one counts as real, and any under 50 cm⁻¹ is raised to that. Estimated vibrations come from a rule of ours, which turns a gas's rigid motions into soft vibrations and is fitted to calculated ones, so their prefactors are only typical ones. On 919 calculated states, most of them outside that fit, it misses the free energy's thermal part by 12% on average (about 13-fold in a rate at 280 °C), and by far more with bulky ligands, so it's shifted to match a like calculated state where there is one. Every site is taken to cover 0.2 nm², to match the calculated one, to ignore its neighbours and to trap each molecule that strikes it while it's empty. Desorption follows from that by detailed balance. “At once” marks a constant over kT/h, about 10¹³ s⁻¹, where this theory fails and no spread is given. A reaction's rate is how fast an unreacted site is converted for good, if that were its only reaction. A product can fall back until its by-product leaves, or until a further step uses it up, which is assumed to take a second. Only the time that a site spends unreacted is counted, so a rate can exceed that step's. The rate includes the wait for a molecule, so it can't exceed the collisions, and methods that all reach that limit may still differ on the barrier. Tunnelling, other conformers and a weakly bound molecule's free gliding are left out, so the spread isn't the whole error. These are single steps on an ideal face, and not rates of growth.", "celsius": [150, 250, 350, 450], "gas_pressure_Pa": 10, "log10_collisions_with_a_site_per_second": [4.2, 4.2, 4.1, 4.1], "the_whole_molecule": {"vibrations": "calculated", "entropy_of_adsorption_J_per_mol_K_at_250_C_and_1_bar": -175, "desorption": {"log10_prefactor_per_second_at_250_C": 17.1, "arrhenius_activation_energy_eV_at_250_C": {"r²SCAN+rVV10": 0.59, "optB88-vdW": 0.58, "HSE06-D3(BJ)": 0.59, "ωB97M-V": 0.57}, "log10_rate_constant_per_second": {"r²SCAN+rVV10": [10.1, 11.4, 12.3, 13.0], "rev-vdW-DF2": [12.9, "at once", "at once", "at once"], "optB88-vdW": [10.2, 11.5, 12.4, 13.0], "HSE06-D3(BJ)": [10.0, 11.4, 12.3, 12.9], "ωB97M-V": [10.3, 11.6, 12.5, 13.1], "spread": [2.9, null, null, null]}}, "log10_share_of_sites_taken_if_it_did_not_react": {"r²SCAN+rVV10": [-5.9, -7.3, -8.2, -8.9], "rev-vdW-DF2": [-8.7, -9.6, -10.1, -10.5], "optB88-vdW": [-6.0, -7.4, -8.3, -8.9], "HSE06-D3(BJ)": [-5.8, -7.2, -8.2, -8.8], "ωB97M-V": [-6.0, -7.4, -8.3, -9.0], "spread": [2.9, 2.4, 1.9, 1.7]}}, "reactions": [{"equation": "Ru(tmm)(CO)₃ → RuC₇H₆O₃*, with new covalent bonds, and then H₂O leaves to the gas, having formed from the face's own OH groups (path 1 of 2)", "vibrations": "calculated", "over_its_transition_state_from_the_bound_molecule": {"log10_prefactor_per_second_at_250_C": 12.7, "arrhenius_activation_energy_eV_at_250_C": {"r²SCAN+rVV10": 0.46, "rev-vdW-DF2": 0.37, "optB88-vdW": 0.41, "HSE06-D3(BJ)": 0.45}, "log10_rate_constant_per_second": {"r²SCAN+rVV10": [7.2, 8.3, 9.0, 9.5], "rev-vdW-DF2": [8.3, 9.1, 9.7, 10.1], "optB88-vdW": [7.8, 8.7, 9.4, 9.8], "HSE06-D3(BJ)": [7.4, 8.4, 9.1, 9.6], "spread": [1.1, 0.8, 0.7, 0.6]}}, "log10_reverse_rate_constant_per_second": {"r²SCAN+rVV10": [-2.8, 0.7, 3.1, 4.9], "rev-vdW-DF2": [-0.2, 2.8, 4.9, 6.4], "optB88-vdW": [0.2, 3.1, 5.2, 6.6], "HSE06-D3(BJ)": [-3.8, -0.1, 2.4, 4.3], "spread": [4.0, 3.2, 2.8, 2.3]}, "desorption_of_its_by_product": {"log10_prefactor_per_second_at_250_C": 16.9, "arrhenius_activation_energy_eV_at_250_C": {"r²SCAN+rVV10": 1.19, "rev-vdW-DF2": 1.04, "optB88-vdW": 1.1, "HSE06-D3(BJ)": 1.12}, "log10_rate_constant_per_second": {"r²SCAN+rVV10": [2.7, 5.5, 7.3, 8.6], "rev-vdW-DF2": [4.6, 7.0, 8.5, 9.7], "optB88-vdW": [3.9, 6.4, 8.1, 9.3], "HSE06-D3(BJ)": [3.6, 6.1, 7.8, 9.1], "spread": [1.9, 1.5, 1.2, 1.1]}}, "log10_chance_that_a_colliding_molecule_reacts_before_it_leaves": {"r²SCAN+rVV10": [-2.9, -3.2, -3.4, -3.5], "rev-vdW-DF2": [-4.6, -4.6, -4.5, -4.5], "optB88-vdW": [-2.4, -2.8, -3.0, -3.2], "HSE06-D3(BJ)": [-2.7, -3.0, -3.2, -3.3], "spread": [2.2, 1.8, 1.5, 1.3]}, "log10_rate_per_site_per_second_if_it_were_the_only_reaction": {"r²SCAN+rVV10": [1.3, 1.0, 0.8, 0.7], "rev-vdW-DF2": [-0.4, -0.4, -0.4, -0.4], "optB88-vdW": [1.8, 1.4, 1.1, 0.9], "HSE06-D3(BJ)": [1.6, 1.2, 0.9, 0.8], "spread": [2.2, 1.8, 1.5, 1.3]}}, {"equation": "Ru(tmm)(CO)₃ → RuC₇H₆O₃*, with new covalent bonds, and then H₂O leaves to the gas, having formed from the face's own OH groups (path 2 of 2)", "vibrations": "calculated", "over_its_transition_state_from_the_bound_molecule": {"log10_prefactor_per_second_at_250_C": 12.5, "log10_rate_constant_per_second": {"r²SCAN+rVV10": [6.3, 7.5, 8.3, 8.9], "rev-vdW-DF2": [6.5, 7.7, 8.5, 9.0], "optB88-vdW": [6.2, 7.4, 8.2, 8.8], "HSE06-D3(BJ)": [5.9, 7.2, 8.1, 8.7], "spread": [0.6, 0.5, 0.4, 0.3]}}, "log10_rate_per_site_per_second_if_it_were_the_only_reaction": {"r²SCAN+rVV10": [0.4, 0.2, 0.1, 0.0], "rev-vdW-DF2": [-2.2, -1.9, -1.7, -1.5], "optB88-vdW": [0.2, 0.0, -0.1, -0.1], "HSE06-D3(BJ)": [0.1, 0.0, -0.1, -0.2], "spread": [2.6, 2.1, 1.8, 1.5]}}, {"equation": "O–H* + Ru(tmm)(CO)₃ → O–Ru(CO)₃(tmm·H)*", "note": "By r²SCAN+rVV10 at 150 °C its product mostly falls back, so its rate rests on the assumed further step, and would be higher if that is quicker.", "vibrations": "calculated and estimated", "over_its_transition_state_from_the_bound_molecule": {"log10_prefactor_per_second_at_250_C": 12.7, "log10_rate_constant_per_second": {"r²SCAN+rVV10": [1.7, 3.8, 5.3, 6.3], "rev-vdW-DF2": [2.5, 4.4, 5.8, 6.7], "optB88-vdW": [3.0, 4.8, 6.1, 7.0], "HSE06-D3(BJ)": [0.7, 3.0, 4.6, 5.7], "ωB97M-V": [-1.2, 1.4, 3.2, 4.6], "spread": [4.2, 3.4, 2.9, 2.4]}}, "log10_rate_per_site_per_second_if_it_were_the_only_reaction": {"r²SCAN+rVV10": [-7.8, -8.9, -9.7, -10.2], "rev-vdW-DF2": [-11.0, -11.5, -11.8, -12.1], "optB88-vdW": [-7.3, -8.6, -9.4, -9.9], "HSE06-D3(BJ)": [-10.3, -10.9, -11.4, -11.7], "ωB97M-V": [-10.2, -10.9, -11.3, -11.6], "spread": [3.7, 2.9, 2.4, 2.2]}}, {"equation": "Ru(tmm)(CO)₃ → Ru(tmm)(CO)₂* + CO", "vibrations": "calculated", "over_its_transition_state_from_the_bound_molecule": {"log10_prefactor_per_second_at_250_C": 12.0, "log10_rate_constant_per_second": {"r²SCAN+rVV10": [-2.1, 0.6, 2.4, 3.8], "rev-vdW-DF2": [-2.5, 0.3, 2.2, 3.5], "optB88-vdW": [-1.5, 1.1, 2.9, 4.1], "HSE06-D3(BJ)": [-4.2, -1.1, 1.0, 2.5], "spread": [2.7, 2.2, 1.9, 1.6]}}, "log10_rate_per_site_per_second_if_it_were_the_only_reaction": {"r²SCAN+rVV10": [-7.9, -6.7, -5.8, -5.1], "rev-vdW-DF2": [-11.2, -9.3, -7.9, -7.0], "optB88-vdW": [-7.4, -6.2, -5.4, -4.8], "HSE06-D3(BJ)": [-10.1, -8.4, -7.2, -6.3], "spread": [3.8, 3.1, 2.5, 2.2]}}]}, "notes_on_the_results": {"doubts": ["The face has rearranged under the bound molecule, in that 1 of its Zn–O bonds parted. The binding includes that, and no barrier to it was searched for."]}, "run_times": ["placing of the adsorbate's starts, by geometry alone: 4 s on 4 vCPUs (AMD EPYC).", "relaxations with a learned potential, and not DFT, 2 runs (131 atoms): 2 to 41 s each on one shared H100.", "anneals by molecular dynamics, and relaxations with a learned potential, and not DFT, 5 runs (129 to 131 atoms): 32 to 86 s each on one shared H100.", "search for poses with the learned potential PET-MAD-S 1.6.0 and D3 (131 atoms): 1,022 s on 16 vCPUs (Intel Xeon).", "r²SCAN+rVV10 relaxation, with the learned potential PET-MAD choosing the steps, 25 runs (114 to 131 atoms): 35 to 1,619 s each on 16 vCPUs (AMD EPYC, Intel Xeon).", "r²SCAN+rVV10 single point, with a search for lower electronic states, 38 runs (114 to 131 atoms): 44 to 937 s each on 16 vCPUs (AMD EPYC, Intel Xeon).", "r²SCAN+rVV10 relaxation of a molecule in the DFT code, with the learned potential PET-MAD choosing the steps, 4 runs (2 to 17 atoms): 18 to 42 s each on 8 vCPUs (AMD EPYC, Intel Xeon).", "r²SCAN+rVV10 single point of a molecule in the DFT code, with a search for lower electronic states, 4 runs (2 to 17 atoms): 14 to 45 s each on 8 vCPUs (AMD EPYC, Intel Xeon).", "search for the step's paths with the learned potential PET-MAD and D3(BJ), 2 runs (131 atoms): 6,149 to 7,635 s each on 16 vCPUs (AMD EPYC, Intel Xeon).", "first guesses at the step's saddles with the learned potential PET-MAD and D3(BJ), 2 runs (131 atoms): 472 to 600 s each on 16 vCPUs (AMD EPYC).", "searches for saddles and their ends with a learned potential, and not DFT, 6 runs (131 atoms): 19 to 466 s each on one shared H100.", "turning groups about their bonds, with no energies, 2 runs: 2 to 3 s each on 4 vCPUs (Intel Xeon).", "checks of the proposed structures with the learned potential PET-MAD and D3(BJ), 2 runs (131 atoms): 401 to 487 s each on 8 vCPUs (AMD EPYC).", "r²SCAN+rVV10 search for saddles and their ends in the DFT code, with the learned potential PET-MAD choosing the steps, 4 runs (131 atoms): 946 to 4,379 s each on 32 vCPUs (AMD EPYC, Intel Xeon).", "rev-vdW-DF2 single point of a molecule in the DFT code, with a search for lower electronic states, 4 runs (2 to 17 atoms): 13 to 36 s each on 8 vCPUs (AMD EPYC, Intel Xeon).", "optB88-vdW single point of a molecule in the DFT code, with a search for lower electronic states, 4 runs (2 to 17 atoms): 14 to 38 s each on 8 vCPUs (AMD EPYC, Intel Xeon).", "HSE06-D3(BJ) single point of a molecule in the DFT code, with a search for lower electronic states (17 atoms): 16 s on one H200.", "ωB97M-V single point of a molecule in the DFT code, with a search for lower electronic states (17 atoms): 24 s on one H200.", "rev-vdW-DF2 single point, with a search for lower electronic states, 9 runs (114 to 131 atoms): 44 to 170 s each on 16 vCPUs (AMD EPYC, Intel Xeon).", "optB88-vdW single point, with a search for lower electronic states, 9 runs (114 to 131 atoms): 41 to 170 s each on 16 vCPUs (AMD EPYC, Intel Xeon).", "HSE06-D3(BJ) single point, with a search for lower electronic states (114 atoms): 12 s on one H200.", "ωB97M-V single point, with a search for lower electronic states (114 atoms): 25 s on one H200.", "rev-vdW-DF2 single points on 4 structures in the DFT code, with a search for lower electronic states (131 atoms): 238 s on 16 vCPUs (Intel Xeon).", "optB88-vdW single points on 4 structures in the DFT code, with a search for lower electronic states (131 atoms): 162 s on 16 vCPUs (AMD EPYC).", "HSE06-D3(BJ) single points on 4 structures in the DFT code, with a search for lower electronic states (131 atoms): 821 s on 16 vCPUs (AMD EPYC).", "ωB97M-V single points on 4 structures in the DFT code, with a search for lower electronic states (131 atoms): 9,445 s on 16 vCPUs (Intel Xeon).", "r²SCAN+rVV10 search for saddles and their ends in the DFT code, with the learned potential PET-MAD choosing the steps, 2 runs (131 atoms): 2,177 to 2,637 s each on 16 vCPUs (Intel Xeon).", "HSE06-D3(BJ) single point, with a search for lower electronic states, 8 runs (128 to 131 atoms): 192 to 921 s each on 16 vCPUs (AMD EPYC, Intel Xeon).", "ωB97M-V single point, with a search for lower electronic states, 7 runs (128 to 131 atoms): 627 to 1,610 s each on 16 vCPUs (AMD EPYC, Intel Xeon).", "HSE06-D3(BJ) single point of a molecule in the DFT code, with a search for lower electronic states, 3 runs (2 to 3 atoms): 14 to 19 s each on 8 vCPUs (AMD EPYC, Intel Xeon).", "rev-vdW-DF2 single points on 6 structures in the DFT code, with a search for lower electronic states (131 atoms): 1,082 s on 16 vCPUs (Intel Xeon).", "optB88-vdW single points on 6 structures in the DFT code, with a search for lower electronic states (131 atoms): 553 s on 16 vCPUs (AMD EPYC).", "HSE06-D3(BJ) single points on 6 structures in the DFT code, with a search for lower electronic states (131 atoms): 4,686 s on 16 vCPUs (Intel Xeon).", "rev-vdW-DF2 single points on 5 structures in the DFT code, with a search for lower electronic states (131 atoms): 700 s on 16 vCPUs (Intel Xeon).", "optB88-vdW single points on 5 structures in the DFT code, with a search for lower electronic states (131 atoms): 320 s on 16 vCPUs (AMD EPYC).", "HSE06-D3(BJ) single points on 5 structures in the DFT code, with a search for lower electronic states (131 atoms): 1,327 s on 16 vCPUs (AMD EPYC).", "rev-vdW-DF2 single points on 3 structures in the DFT code, with a search for lower electronic states (131 atoms): 138 s on 16 vCPUs (AMD EPYC).", "optB88-vdW single points on 3 structures in the DFT code, with a search for lower electronic states (131 atoms): 482 s on 16 vCPUs (Intel Xeon).", "HSE06-D3(BJ) single points on 3 structures in the DFT code, with a search for lower electronic states (131 atoms): 955 s on 16 vCPUs (Intel Xeon).", "r²SCAN+rVV10 force constants by finite differences in the DFT code, 30 runs (114 to 131 atoms): 182 to 2,778 s each on 16 vCPUs (AMD EPYC, Intel Xeon).", "r²SCAN+rVV10 force constants by finite differences in the DFT code, 4 runs (2 to 17 atoms): 36 to 810 s each on 8 vCPUs (AMD EPYC, Intel Xeon).", "r²SCAN+rVV10 scan of a by-product's bond to the surface in the DFT code, with the learned potential PET-MAD choosing the steps, 2 runs (131 atoms): 152 to 241 s each on 16 vCPUs (AMD EPYC, Intel Xeon).", "ωB97M-V single point of a molecule in the DFT code, with a search for lower electronic states, 2 runs (3 atoms): 40 to 53 s each on 8 vCPUs (AMD EPYC, Intel Xeon)."]}